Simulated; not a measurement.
{"formula": "In2Se3", "space_group": "Cc", "property": "point defect", "of": {"defect": "Mg on In's site", "site": ["In", "4a", 0, 0.0847, 0]}, "method": {"name": "DD-RSH-CAM supercell at one k-point, with the atoms held where r²SCAN+rVV10 left them after a search in PBEsol, and corrected for its size", "program": "VASP 6.6.1, with our DFT code for the band gap and the permittivities, and pydefect 0.10.1 for the correction", "known_error": "Four deep acceptors' levels were 0.4 to 1.2 eV deeper than measured."}, "notes": ["Charges from +1 to −1 were calculated, in a supercell of 50 atoms whose images lie 11.6 Å apart. There, at one mean-value k-point, away from Γ, VASP relaxed eleven defect structures with PBEsol, and then, with r²SCAN+rVV10, the best at each charge that the defect held. A relaxation stops, often at its first step in the second functional, once it is predicted to gain under 4 meV more in the first or 8 meV in the second, and that gain is counted. One that runs out of steps may have up to 50 meV left. The size correction (after Kumagai and Oba) uses a static permittivity of 9.7 to 13.5 by axis. Of two sites it is on the one that is lowest at a charge of −1, by 0.01 eV in PBEsol. Its other charges were started only there, and on another site its levels may differ.", "This Mg has no valence electron left to give once the defect's charge is −1, so at +1 the further holes are on the host's atoms. Only the nearest neighbours are listed, so longer bonds may be left out."], "caution": "Some of these results are doubtful; see the notes after them.", "structure": {"cell": {"a": 7.093, "b": 12.275, "c": 7.077, "beta": 109.23}, "sites": [["In", "4a", 0, 0.0847, 0], ["In", "4a", 0.0281, 0.2558, 0.5036], ["Se", "4a", 0.1249, 0.4243, 0.3517], ["Se", "4a", 0.138, 0.2669, 0.8956], ["Se", "4a", 0.1781, 0.0801, 0.3912]], "relaxed_in": "r²SCAN+rVV10", "starting_structure": "a calculated one from the Alexandria database"}, "values": {"host_band_gap_eV": 1.81, "stable_charges": null, "transition_levels": [{"charges": "+1/0", "above_valence_band_eV": null, "below_conduction_band_eV": null}, {"charges": "0/-1", "above_valence_band_eV": 0.42, "below_conduction_band_eV": 1.4}]}, "ground_state": {"method": "r²SCAN+rVV10", "program": "our DFT code", "energy_above_hull_meV_per_atom": 9, "magnetic_order": "none"}, "repeats": [{"of": "the study of a defect in DD-RSH-CAM", "report": ["Where the record gives no value, any figure that this repeat has for it isn't a value either.", "Our DFT code repeated one DD-RSH-CAM run for each charge that counts, on the structure that was picked from VASP's runs, with its own PAW files. Counting from the valence-band top, it has (+1/0) at 0.22 eV (0.22 eV); (0/−1) at 0.41 eV (0.42 eV). VASP's values are in brackets. The gap, the step from the supercell's k-point to the true valence-band top and the permittivity weren't repeated. Our DFT code's orbitals weren't examined, so VASP's runs decide which states count.", "The repeat doesn't remove any doubt that the notes give."], "run_times": {"this_calculation": ["Our DFT code, DD-RSH-CAM single point, 4 runs (50 atoms, 1 k-point): from 3.8 min to 16 min (spin-polarised) on 16 vCPUs, summing to 35 min.", "pydefect, finite-size charge corrections, 2 runs: 2 to 3 s each on 4 vCPUs (Intel Xeon).", "Our DFT code, r²SCAN+rVV10 single point with band energies (10 atoms, 4×4×4 k-mesh, bands at 26 k-points): 40 s on 4 vCPUs (Intel Xeon).", "Together these used 9.4 vCPU-hours."]}}], "notes_on_the_results": {"notes": ["VASP then ran DD-RSH-CAM on three of the defect's structures and on the perfect cell, with the atoms held. Those are the states that were stable in r²SCAN or might become so, and the hybrid hasn't tested any other charge. The valence-band top is the perfect cell's highest level, moved by r²SCAN's step from its k-point to the true top, and the gap of 1.8 eV is DD-RSH-CAM's by our DFT code. DD-RSH-CAM's share of exact exchange falls from 100% at short range to 14% at long range, which is the inverse of the crystal's electronic permittivity, and is half way between at 0.4 Å.", "The study in r²SCAN has these doubts. At a charge of +1, but for the move of the valence-band top to HSE06's, holes are bound hardly more deeply than in the perfect crystal, if at all, and may lie on the host. So that charge isn't counted. Whether a charge more positive than −1 is stable isn't known, since that turns on an energy that this method can't give. The hybrid ran only on its structures, so a level beside a charge of +1 isn't settled here either.", "As the Fermi level rises through the gap, the defect's charge seems to go from +1 to 0, then −1. (+1/0) isn't settled, and came out 0.22 eV above the valence-band top and 1.60 eV below the conduction-band bottom. (0/−1) lies 0.42 eV above the valence-band top and 1.40 eV below the conduction-band bottom.", "Counting from the valence-band top, the study from r²SCAN+rVV10's energies, in HSE06's gap of 1.5 eV, has (+1/−1) at 0.07 eV. That puts (+1/−1) 1.41 eV below HSE06's conduction-band bottom. Not all of that study's levels are settled.", "At a charge of −1, it has 4 Se at 2.49 to 2.61 Å, where In had 4 Se at 2.52 to 2.64 Å. At a charge of 0, with one unpaired electron and 66% of the atoms' spin on one Se, it has 4 Se at 2.54 to 2.61 Å, where In had 4 Se at 2.52 to 2.64 Å. At a charge of +1, it has 4 Se at 2.55 to 2.72 Å, where In had 4 Se at 2.52 to 2.64 Å, and one Se atom has moved 0.9 Å off its site, and two Se have formed a bond of 2.47 Å.", "At a charge of +1, DD-RSH-CAM leaves a force of 0.9 eV/Å, net of any in the perfect cell, on an atom, so that state might gain up to some tenths of an eV by relaxing.", "The remaining notes are on the crystal's structure and ground state.", "The crystal lies 9 meV per atom above another structure of this formula, one built by analogy with a form of In₂S₃, in space group I4_1/amd.", "At its size, the gap in r²SCAN+rVV10 is typically 20 to 40% too narrow, by our tests, and can be under half the real one."]}, "run_times": {"this_property": ["Our DFT code, r²SCAN DFPT permittivity and Born charges with their ground state (10 atoms, 100 k-points, further k-points of its own for the field's response): 90 s on 16 vCPUs (AMD EPYC).", "Our DFT code, RPA@r²SCAN dielectric matrix at one q-point with its ground state (10 atoms, 3 k-points, 1,214 empty bands, 150 eV screening cutoff): 64 s on 16 vCPUs (Intel Xeon).", "Our DFT code, DD-RSH-CAM single point (10 atoms, 4×4×4 k-mesh): 4.2 min on 16 vCPUs (Intel Xeon).", "Our DFT code, r²SCAN single point, 2 runs (10 atoms): 14 s (36 k-points) and 36 s (135 k-points) on 4 vCPUs (AMD EPYC).", "Our DFT code, r²SCAN single point with band energies, 2 runs (10 atoms, 36 k-points): 15 s (bands at 5 k-points) and 38 s (bands at 64 k-points) on 4 vCPUs (AMD EPYC).", "Our DFT code, HSE06 single point (10 atoms, 4×4×4 k-mesh): 2.8 min on 16 vCPUs (AMD EPYC).", "Our DFT code, r²SCAN single point with band energies (10 atoms, 4×4×4 k-mesh, bands at 4 k-points): 24 s on 4 vCPUs (AMD EPYC).", "Our DFT code, r²SCAN DFPT Γ-point phonons, permittivity and Born charges with their ground state (10 atoms, 100 k-points, further k-points of its own for the field's response): 2.2 min on 16 vCPUs (AMD EPYC).", "pydefect, finite-size charge corrections, 13 runs: 1 to 3 s each on 4 vCPUs, summing to 23 s.", "Its runs, timed or not, include those on the perfect crystal, and the semilocal search for the defect's structures."]}}